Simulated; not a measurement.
{"formula": "Cs2NaBiF6", "space_group": "Fm-3m", "property": "refractive index and optical absorption", "method": {"name": "r²SCAN by independent particles, moved to HSE06's gap, without excitons, local fields, phonons or spin–orbit coupling", "program": "dft", "known_error": "In our tests on 54 crystals with direct gaps over 1.2 eV, it missed the refractive index measured below the gap by 3% on average, while Abbe numbers were about a quarter too high, and absorption near the edge was often only half the measured."}, "notes": ["The onsets share the error of HSE06's gap. In our tests on 56 compounds of Tl, Pb or Bi, HSE06 without spin–orbit coupling missed the measured gap by 0.5 eV on average, and was usually too wide.", "The remaining notes are on the crystal's structure and ground state.", "Without spin–orbit coupling, the gap in r²SCAN of a compound of Pb, Bi or Po can be far wider than the real one, as it is in PbTe and Bi₂Te₃.", "With spin–orbit coupling a gap in r²SCAN is usually too narrow, so it needn't be nearer the real one than the gap without."], "caution": "Some of these results are doubtful; see the notes after them.", "values": {"refractive_index_at_long_wavelengths": 1.59, "electronic_permittivity": 2.54, "refractive_index_at_589_nm": 1.61, "abbe_number": 49, "onset_of_direct_absorption_at_1_per_μm_eV": 6.68, "onset_above_band_gap_eV": 0.22, "onset_of_direct_absorption_at_10_per_μm_eV": 6.69, "direct_absorption_at_589_nm_per_μm": 0, "efficiency_of_an_ideal_solar_cell_0.5_μm_thick_by_direct_absorption_percent": 0.0}, "structure": {"cell": {"a": 9.154}, "sites": [["Cs", "8c", 0.25, 0.25, 0.25], ["Na", "4a", 0, 0, 0], ["Bi", "4b", 0.5, 0.5, 0.5], ["F", "24e", 0.2524, 0, 0]], "relaxed_in": "r²SCAN", "starting_structure": "a measured one from the Crystallography Open Database"}, "ground_state": {"method": "r²SCAN", "program": "dft", "energy_above_hull_meV_per_atom": 0, "magnetic_order": "none"}, "notes_on_the_results": {"notes": ["Every transition is moved up by 0.88 eV, which makes the least direct gap 6.68 eV, as in HSE06. The band gap in HSE06 is 6.46 eV, and without phonons nothing is absorbed between the two.", "The transition across r²SCAN's least direct gap, at L, is allowed: its Kane energy 2|p|²/m is 1.90 eV, as a mean over polarisations.", "Up to 14 eV, the mean ε₂, smoothed, has peaks of 5.3 at 7.1 eV, 3.7 at 9.6 eV, 1.6 at 11.5 eV and 2.8 at 13.1 eV.", "Spin–orbit coupling, which is left out, narrows the least direct gap by 1.10 eV, and may move the onsets by as much."]}, "run_times": {"this_property": ["HSE06 single point with band energies (10 atoms, 3×3×3 k-mesh, bands at 4 k-points): 11 s on 16 vCPUs (AMD EPYC).", "r²SCAN single point with independent-particle optics, 2 runs (10 atoms, 5×5×5 k-mesh): 8 s (1 k-point for the optics, 25 empty bands) and 90 s (41 empty bands) on 4 vCPUs (AMD EPYC).", "Together these used 9.5 vCPU-minutes."]}}